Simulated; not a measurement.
{"formula": "Sn(SO3)2", "space_group": "P2_1/c", "property": "point defect", "of": {"defect": "Er on Sn's site"}, "method": {"name": "r²SCAN supercell at one k-point, searched from several starting structures in PBEsol, corrected for its size, and set against HSE06's band edges, with the 4f electrons of Er held in the core, as many as Er³⁺ has", "program": "VASP 6.6.1, with our DFT code for the band edges and the permittivity, and pydefect 0.10.1 for the correction", "known_error": "This sort of defect wasn't checked systematically, but donors' levels deeper than 0.1 eV were 0.4 eV from measured ones on average, and anion vacancies' 0.6 eV; any level at which the 4f shell of Er gains or loses an electron is missing, and so is any charge that needs one, and localised holes were up to 0.8 eV too deep; formation energies were 0.5 eV off for Schottky and Frenkel pairs, nearly all in halides, and a like calculation of neutral oxygen vacancies was 0.8 eV off."}, "notes": ["Charges from +1 to −1 were calculated, in a supercell of 72 atoms whose images lie 10.0 Å apart. There, at one mean-value k-point, away from Γ, VASP relaxed nine defect structures with PBEsol, and then, with r²SCAN, the best at each charge that the defect held. A relaxation stops, often at its first step in the second functional, once it is predicted to gain under 4 meV more in the first or 8 meV in the second, and that gain is counted. One that runs out of steps may have up to 50 meV left. The size correction (after Kumagai and Oba) uses a static permittivity of 5.1 to 9.1 by axis.", "The 4f electrons of Er are held in the core, so any band edge, level or trapping that they would bring is left out.", "The remaining notes are on the crystal's structure and ground state.", "The gap in r²SCAN is typically 20 to 30% too narrow, by our tests."], "caution": "Some of these results are doubtful; see the notes after them.", "structure": {"cell": {"a": 4.734, "b": 8.421, "c": 7.083, "beta": 114}, "sites": [["Sn", "2a", 0, 0, 0], ["S", "4e", 0.3432, 0.1589, 0.7092], ["O", "4e", 0.0859, 0.0769, 0.7522], ["O", "4e", 0.2746, 0.1619, 0.2107], ["O", "4e", 0.3693, 0.6511, 0.581]], "relaxed_in": "r²SCAN", "starting_structure": "a guess, made by putting other elements into another crystal's structure, and relaxing or resizing it with learned potentials"}, "values": {"host_band_gap_eV": 4.38, "stable_charges": [0, -1], "further_charges_may_be_stable": true, "transition_levels": [{"charges": "0/-1", "above_valence_band_eV": 1.97, "below_conduction_band_eV": 2.41, "kind": "hole localised at the defect"}], "formation_energy_with_fermi_level_at_valence_band_top_eV": {"0": 1.69, "-1": 3.67}, "formation_energy_with_fermi_level_in_mid_gap_eV": 1.48, "growth_for_these_energies": {"favours_the_defect": "most", "chemical_potentials_from_elements_at_0_K_eV": {"Er": -9.57, "Sn": -2.16}, "in_equilibrium_with": ["the phases into which the crystal would decompose, in its place", "elemental S", "solid SnO₂ from the Materials Project", "solid Sn(SO₄)₂ from the Materials Project", "solid Er₂(SO₄)₃ from the Materials Project"]}, "unpaired_electrons_outside_4f_shells": {"0": 1, "-1": 0}}, "ground_state": {"method": "r²SCAN", "program": "our DFT code", "energy_above_hull_meV_per_atom": 53, "magnetic_order": "none"}, "notes_on_the_results": {"notes": ["Aligned by the mean electrostatic potential, HSE06's valence-band top lies 0.66 eV below r²SCAN's, and its conduction-band bottom 0.24 eV above r²SCAN's, whose gap is 3.48 eV with the supercell's settings. These values leave out spin–orbit coupling, which hardly changes the ground state's gap. Unless it is said below, a deep level stays put while those edges move, so its depth changes by that edge's shift.", "At the level (0/−1) the hole is localised on and around one S (one with 3 O neighbours). Its energy is taken from the orbital that it empties, in the distorted cell with that orbital filled, since r²SCAN would spread it out, and moves with the valence-band top from r²SCAN to HSE06. In our tests holes that spread this far over their neighbours came out 0.2 to 0.3 eV too deep in a cell of the usual size. It isn't known whether the defect can turn positive, since no starting structure put a second hole into the first one's distortion.", "At a charge of −1, it has 6 O at 2.15 to 2.23 Å, where Sn had 6 O at 2.05 Å. At a charge of 0 the defect has the localised hole. 37% of its orbital is on one S, with 54% in all on three O nearby. The S's 3 bonds to O, of 1.49 to 1.57 Å, shorten by between 0.04 and 0.08 Å. At one O, the angle between its two bonds opens from 126° to 134°. Farther out, two O at 3.62 to 5.09 Å move most, by 0.62 to 0.67 Å.", "These energies put the crystal 53 meV per atom above its competing phases of other formulas, so it is taken as level with them, which narrows the chemical potentials' range or fixes them.", "The following capture's numbers are only for information, and aren't settled, since the carrier is loosely trapped, and in GaN such a one's emission came out 0.8 eV too low. At a charge of 0 the defect can capture an electron from the conduction-band bottom, which frees 2.40 eV. The atoms then move, by 7.2 amu^½ Å in mass-weighted distance, and give 1.76 eV to phonons, so the emission peaks at 0.65 eV. Of that relaxation, 0.35 eV is the correction for the cell's size, mostly for the ions' polarisation beyond it. The motion and its forces are only those within the cell. By the forces that set off that motion, the phonons' mean energy is 93 meV, and so the Huang–Rhys factor is 19. That makes the band 0.95 eV wide at half its height in the cold, and 0.98 eV at 300 K. The two states' parabolas cross 0.06 eV up, which is the classical barrier to capture without light. Any error in HSE06's gap passes into these energies.", "These further numbers aren't settled. A state at a charge of +1 isn't counted, since this method can't put a further, loosely held hole on the same footing as the trapped first one. If it is counted, then by r²SCAN's own states, at +1, 0 and −1, without the trapped one, (+1/−1) lies 0.36 eV above the valence-band top. A carrier in a wide orbital is counted from its band edge there, and moves with it from r²SCAN to HSE06. The energy of so spread a hole depends on the cell. At its one k-point, the perfect crystal's highest filled level lies 0.07 eV below the valence-band top.", "By this method a hole also traps itself in the perfect crystal, by 1.05 eV, so no more than the rest of its depth binds it to the defect.", "O₂ is taken as no richer than at 1000 K and 1 bar, and all else is at 0 K. With the Fermi level less than 0.71 eV below the conduction-band bottom its energy is below zero, so it would form until it had pushed the Fermi level back. No growth is in equilibrium with so unstable a crystal. Its own atoms' chemical potentials are on average 0.05 eV higher than those that are used, and one element's may be many times that, which would shift the formation energies, but not the levels.", "Only the nearest neighbours are listed, so longer bonds may be left out. HSE06 often makes so wide a gap too narrow, by a few tenths of an eV or, in the widest, by over 2 eV, so levels may lie further from one edge or both than is given, and one just inside the true gap may be missed. The edges' error also passes into the formation energies of charged states, and of those with a shallow or localised carrier."]}, "run_times": {"this_property": ["Our DFT code, r²SCAN single point (18 atoms, 40 k-points): 17 s on 4 vCPUs (Intel Xeon).", "Our DFT code, HSE06 single point with band energies (18 atoms, 24 k-points, bands at 2 k-points): 40 s on 16 vCPUs (AMD EPYC).", "Our DFT code, r²SCAN single point with band energies (18 atoms, 72 k-points, bands at 4 k-points): 32 s on 4 vCPUs (Intel Xeon).", "Our DFT code, r²SCAN DFPT Γ-point phonons, permittivity and Born charges with their ground state (18 atoms, 40 k-points, further k-points of its own for the field's response): 29 s on 16 vCPUs (AMD EPYC).", "pydefect, finite-size charge corrections, 17 runs: 2 to 4 s each on 4 vCPUs (AMD EPYC), summing to 48 s.", "Its runs, timed or not, include those on the perfect crystal, and any on an element, but not those behind its hull of competing phases."]}}